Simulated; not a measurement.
{"formula": "Zr6Ti12O", "space_group": "R-3m", "property": "relaxed structure and formation energy", "method": {"name": "r²SCAN", "program": "dft", "known_error": "On alloys and other crystals with few anions or none in our tests, it missed measured formation enthalpies by 0.05 eV per atom and volumes by 1.5% on average. Its competing phases and elements may have used any of our builds. Put on one zero, their energies agreed within 0.13 meV per atom in nine of ten, but about one magnetic run in fifty ended in another state."}, "notes": ["A learned potential took the relaxation's first steps, and DFT finished it. No distortion of lower symmetry was looked for, except any that an order of spins or orbitals brings, so the crystal may be unstable against one.", "The hull is built from a list of measured and predicted phases of these elements, in the same method. Most of those were relaxed by a learned potential and then loosely by DFT, which in a few left the potential's cell as it was.", "In our tests the cohesive energies of 22 transition metals missed by 0.4 eV per atom on average, and a compound carries its elements' errors in proportion.", "The states at the Fermi level are averaged over about 0.1 eV.", "A label such as Ti1 counts that element's sites, in the structure's order.", "The formation energy is relative to ω-Zr (lower in r²SCAN than its usual form), ω-Ti (lower in r²SCAN than its usual form) and O₂ molecules.", "Our list of phases has no other structure of this formula, so none was compared."], "values": {"formation_energy_eV_per_atom": -0.258, "energy_above_hull_meV_per_atom": 70, "cohesive_energy_eV_per_atom": 5.16, "band_gap_eV": 0.0, "states_at_fermi_level_per_eV_per_atom": 0.88, "unenhanced_sommerfeld_coefficient_mJ_per_K2_per_mol_of_atoms": 2.07, "density_g_per_cm3": 5.37, "volume_Å3_per_atom": 18.51, "magnetic_order": "none", "dimensions_of_bonding": 3, "is_polar": false, "nearest_neighbours_Å": {"Ti–O": 2.09, "Ti–Ti": 2.84, "Zr–Ti": 2.97}, "neighbours": {"Zr": "9 Ti at 2.97 to 3.07 Å and 3 Zr (1 at 3.01 and 2 at 3.12 Å) [anticuboctahedron]", "Ti1": "1 O at 2.09 Å, 7 Ti (2 at 2.95, 3 at 2.96 and 2 at 3.11 Å) and 5 Zr (1 at 2.97 and 4 at 3.02 Å)", "Ti2": "8 Ti at 2.84 to 3.15 Å and 4 Zr (2 at 3.04 and 2 at 3.07 Å) [anticuboctahedron]", "O": "6 Ti at 2.09 Å [OTi₆ octahedron]"}, "lowest_mixture_of_other_formulas": [{"formula": "Ti", "share_of_atoms": 0.526}, {"formula": "Zr", "share_of_atoms": 0.263}, {"formula": "ZrTi2O", "space_group": "Cmmm", "share_of_atoms": 0.21, "formation_energy_eV_per_atom": -1.557, "structure_is_from": "the Materials Project"}], "energy_above_that_mixture_meV_per_atom": 70}, "structure": {"cell": {"a": 9.167, "c": 14.499}, "sites": [["Zr", "18h", 0.1135, 0.8865, 0.7475], ["Ti", "18h", 0.1074, 0.8926, 0.0832], ["Ti", "18h", 0.1105, 0.8895, 0.4228], ["O", "3a", 0, 0, 0]], "relaxed_in": "r²SCAN", "before_relaxation": {"source": "a calculated one from the Alexandria database", "space_group": "R-3m", "cell": {"a": 9.167, "c": 14.548}, "sites": [["Zr", "18h", 0.1137, 0.8863, 0.7471], ["Ti", "18h", 0.1081, 0.8919, 0.0838], ["Ti", "18h", 0.1096, 0.8904, 0.4226], ["O", "3a", 0, 0, 0]]}}, "notes_on_the_results": {"notes": ["No lower state came from starting with parallel or opposed spins."]}, "run_times": {"relaxation_and_ground_state": ["The learned potential PET-MAD, first guess at the structure, which DFT may not use (19 atoms): 10 s on 4 vCPUs (AMD EPYC).", "r²SCAN single point, 12 runs: from 14 s (19 atoms, 108 k-points, light settings) to 4.0 min (38 atoms, 4×4×4 k-mesh, spin-polarised, light settings) on 4 vCPUs, summing to 13 min.", "r²SCAN single point, 7 runs (19 atoms, 108 k-points, spin-polarised, light settings): 10 to 31 s each on 16 vCPUs (AMD EPYC), summing to 2.0 min.", "r²SCAN relaxation (19 atoms, 112 k-points, 5 steps): 45 s on 4 vCPUs (AMD EPYC).", "r²SCAN single point with band energies (19 atoms, 175 k-points, bands at 101 k-points): 94 s on 4 vCPUs (Intel Xeon Platinum 8488C).", "Together these used 93 vCPU-minutes."]}}